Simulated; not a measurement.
{"formula": "Nb3Pb", "space_group": "Pm-3n", "property": "the formation energy and the cohesive energy", "method": {"name": "the RPA on formation and cohesion, starting from the crystal as relaxed in r²SCAN", "program": "VASP 6.6.1", "as_run": ["VASP calculated the energy by the RPA, with exact exchange, on r²SCAN's orbitals, for the structure that r²SCAN relaxed, and moved no atom."], "by_quantity": ["formation energy, cohesive energy: RPA"], "in_general": "Exact exchange plus correlation in the random-phase approximation (RPA), on r²SCAN's orbitals, for the relaxed crystal, its elements and most free atoms, without vibrations. It takes metals and magnets. In our tests it missed 41 measured formation enthalpies by 0.05 eV per atom on average, and r²SCAN by 0.07. Twelve light insulators' cohesive energies were 0.1 to 0.4 eV per atom below the measurements in Goldzak et al. (2022). VASP gives the exchange and correlation energies. In a second check, our DFT code repeats them for the crystal and most elements, but no free atom. Our own scripts combine and extrapolate runs with several cutoffs, k-meshes, boxes and frozen cores.", "caveats": ["The error is judged from the changes with the k-mesh and from tests against a second program. The cohesive energy's error also has an allowance for the free atoms, which is largest, and partly a guess, for an open d shell. Both errors leave out the RPA's own error.", "The RPA's orbitals, r²SCAN's and not PBEsol's, were chosen here partly because they matched measured energies and volumes slightly better, in tests that may have included this crystal."]}, "notes": ["VASP calculated the energy by the RPA, with exact exchange, on r²SCAN's orbitals, for the structure that r²SCAN relaxed, and moved no atom.", "The exact exchange has a correction for the frozen outer core of Pb, from separate runs with and without those shells in the valence.", "The error is judged from the changes with the k-mesh and from tests against a second program. The cohesive energy's error also has an allowance for the free atoms, which is largest, and partly a guess, for an open d shell. Both errors leave out the RPA's own error. Between two forms of one formula the elements cancel, which usually leaves an error of 0.01 to 0.025 eV per atom. The calculations went as far as 64 k-points for Nb₃Pb, with reduced cutoffs on the finest mesh."], "values": {"formation_energy_by_the_RPA_in_eV_per_atom": 0.0, "cohesive_energy_by_the_RPA_in_eV_per_atom": 5.97}, "structure": {"cell": {"a": 5.352}, "sites": [["Nb", "6c", 0.25, 0, 0.5], ["Pb", "2a", 0, 0, 0]], "relaxed_in": "r²SCAN", "starting_structure": "a measured one from the Crystallography Open Database"}, "notes_on_the_results": {"notes": ["Formation energy by the RPA: 0.00 ± 0.03 eV per atom, from bcc Nb (space group Im-3m) and fcc Pb (space group Fm-3m), whose energies were found beforehand. Solid Nb and Pb are as r²SCAN+rVV10 relaxed them.", "r²SCAN itself gives a formation energy of 0.027 eV per atom.", "Cohesive energy by the RPA: 5.97 ± 0.20 eV per atom, from free atoms, without zero-point motion. For comparison, it gives 7.0 ± 0.3 for bcc Nb and 3.00 for fcc Pb, in eV per atom.", "r²SCAN itself gives a cohesive energy of 5.50 eV per atom. All of these leave out spin–orbit coupling, which lowers a free atom of Pb, whose shell is open. That alone would make a measured cohesive energy lower, by up to about 0.42 eV per atom.", "Nb₃Pb was run without spin, as is any gapless alloy with at most 0.5 μB on an atom and a net 0.15 per atom, and the error has no allowance for its moments."], "on_the_method": {"uncertainty_of_the_calculation": {"formation energy": "0.03 eV per atom", "cohesive energy": "0.2 eV per atom"}}}, "run_times": {"this_calculation": ["Choice of k-meshes: 1 s on 4 vCPUs (AMD EPYC).", "VASP, r²SCAN ground state (8 atoms, 12×12×12 k-mesh): 3.6 min on 16 vCPUs (AMD EPYC).", "VASP, RPA@r²SCAN total energy with its ground state (8 atoms, 2×2×2 k-mesh, 460 eV cutoff, all bands, 307 eV response cutoff): 46 min on 32 vCPUs (AMD EPYC).", "VASP, EXX@r²SCAN energy with its ground state, 2 runs (8 atoms, 2×2×2 k-mesh): 31 to 65 s each on 16 vCPUs.", "VASP, RPA@r²SCAN total energy at reduced cutoffs with its ground state (8 atoms, 2×2×2 k-mesh, 380 eV cutoff, bands to 195 eV, 133 eV response cutoff): 3.9 min on 16 vCPUs (AMD EPYC).", "VASP, RPA@r²SCAN total energy at reduced cutoffs with its ground state, 2 runs (8 atoms, 380 eV cutoff, bands to 195 eV, 133 eV response cutoff): 7.5 min (3×3×3 k-mesh) and 21 min (4×4×4 k-mesh) on 32 vCPUs (AMD EPYC).", "Together these used 42 vCPU-hours."]}}